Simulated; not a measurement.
{"formula": "NiB", "space_group": "Cmcm", "property": "surface energy and work function", "of": {"face": "(1 1 0)", "termination": "Ni, with B at 0.77 Å beneath it as cut"}, "method": {"name": "r²SCAN on a slab", "program": "dft", "known_error": "In our r²SCAN tests, work functions were 0.2 eV too low on average and up to 0.7 (37 faces of 16 crystals), and five elements' mean surface energies within 21% of measurement; compounds' are untested."}, "notes": ["The slab has no spin, so any moment that Ni would take up at the face is left out.", "The surface stress is rough: in our test on one face of a metal, it went from 0.8 to 1.9 N/m with the mesh and the thickness.", "The cut breaks 51.5 Ni–B (2.14 to 2.16 Å) and 34.3 Ni–Ni (2.57 to 2.61 Å) bonds per nm², for the two new faces together.", "The slab is bare and stoichiometric. A learned potential (PET-OMat) chose its cut and starting positions, from which r²SCAN relaxed it. A reconstruction may have been missed, and no other thickness was tried."], "caution": "Some of these results are doubtful; see the notes after them.", "structure": {"cell": {"a": 2.917, "b": 7.308, "c": 2.964}, "sites": [["Ni", "4c", 0, 0.1467, 0.25], ["B", "4c", 0, 0.432, 0.25]], "relaxed_in": "r²SCAN", "starting_structure": "a measured one from the Crystallography Open Database", "slab": {"atoms": 48, "thickness_A": 16.3, "surface_cell": {"a": 3.93, "b": 5.93, "gamma": 90.0}}}, "values": {"surface_energy_J_per_m2": 2.05, "work_function_eV": 4.81, "tensile_surface_stress_averaged_over_directions_N_per_m": 1.7, "outer_atoms_move_out_from_slab_middle_A": {"Ni": -0.33}}, "ground_state": {"method": "r²SCAN", "program": "dft", "energy_above_hull_meV_per_atom": 2, "magnetic_order": "none"}, "notes_on_the_results": {"notes": ["Relaxing doubles the face's cell.", "It moves B atoms by up to 1.2 Å, so the values are of a face that has rearranged, and may no longer end as it was cut."]}, "run_times": {"this_property": ["The learned potential PET-OMat, first guess at the structure, which DFT may not use (4 atoms): 10 s on 4 vCPUs (AMD EPYC).", "The learned potential PET-OMat, screening and relaxations of candidate slabs, 3 runs (at most 112 atoms): from 34 s (1 face) to 99 s (12 faces) on 16 vCPUs (AMD EPYC), summing to 3.4 min.", "r²SCAN relaxation in a fixed cell, 3 runs (cell with vacuum): from 37 s (16 atoms, 169 k-points, 4 steps) to 8.3 min (48 atoms, 70 k-points, 6 steps) on 16 vCPUs (AMD EPYC), summing to 10 min.", "r²SCAN single point, 4 runs: from 9 s (8 atoms, 3,360 k-points) to 2.0 min (48 atoms, 140 k-points, cell with vacuum) on 16 vCPUs, summing to 3.5 min.", "r²SCAN single point, 2 runs (4 atoms): 34 s (6,498 k-points) and 57 s (6,006 k-points) on 4 vCPUs (Intel Xeon).", "Together these used 4.6 vCPU-hours.", "These runs were for 3 cuts of its faces together."]}}